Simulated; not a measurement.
{"formula": "SnSO4", "space_group": "Pnma", "property": "infrared spectrum", "method": {"name": "r²SCAN+rVV10, from the harmonic vibrations at Γ and the Born charges, with the response to a field in r²SCAN", "program": "dft", "known_error": "In our tests of r²SCAN on 200 measured infrared and Raman lines of 41 crystals, half of the frequencies were within 1.6% and nine in ten within 7%, soft ones worst, but no intensity was compared with a measurement."}, "notes": ["By symmetry, the optical modes are 11Ag + 7B1g + 11B2g + 7B3g, seen in Raman spectra alone; 10B1u + 6B2u + 10B3u, seen in infrared spectra alone; and 7Au, seen in neither.", "Only a few kinds of bond are examined in naming a mode's motion, so it may also stretch others.", "The lines are at their harmonic, transverse frequencies. Stability away from Γ wasn't calculated. Intensities are areas, averaged over directions and for a mole of the formula as it's written. A relative one has the largest as 100, and is null where symmetry forbids the line. Brackets give the direction of the field that is absorbed. Only the main shares of the kinetic energy are given.", "The values leave out spin–orbit coupling.", "The remaining notes are on the crystal's structure and ground state.", "The gap in r²SCAN+rVV10 is typically 20 to 30% too narrow, by our tests."], "values": {"infrared_active_lines": 26, "strongest_line_cm-1": 1025, "its_intensity_km_per_mol": 1458, "total_intensity_km_per_mol": 4828, "highest_polar_longitudinal_frequency_cm-1": 1245, "lines": [{"frequency_cm-1": 36, "symmetry": "Ag", "relative_intensity": null, "raman_active": true, "kinetic_energy": "Sn 80%"}, {"frequency_cm-1": 42, "symmetry": "B3g", "relative_intensity": null, "raman_active": true, "kinetic_energy": "Sn 83%"}, {"frequency_cm-1": 50, "symmetry": "Au", "relative_intensity": null, "raman_active": false, "kinetic_energy": "Sn 75%, O 18%"}, {"frequency_cm-1": 58, "symmetry": "B1g", "relative_intensity": null, "raman_active": true, "kinetic_energy": "Sn 77%, O 18%"}, {"frequency_cm-1": 60, "symmetry": "Ag", "relative_intensity": null, "raman_active": true, "kinetic_energy": "Sn 82%"}, {"frequency_cm-1": 75, "symmetry": "B3u (∥ a)", "relative_intensity": 2, "raman_active": false, "kinetic_energy": "Sn 76%, O 21%"}, {"frequency_cm-1": 78, "symmetry": "B2u (∥ b)", "relative_intensity": 7, "raman_active": false, "kinetic_energy": "O 69%, Sn 24%"}, {"frequency_cm-1": 79, "symmetry": "B1u (∥ c)", "relative_intensity": 6, "raman_active": false, "kinetic_energy": "O 60%, Sn 29%"}, {"frequency_cm-1": 89, "symmetry": "B2g", "relative_intensity": null, "raman_active": true, "kinetic_energy": "Sn 57%, O 30%"}, {"frequency_cm-1": 103, "symmetry": "B1u (∥ c)", "relative_intensity": 0, "raman_active": false, "kinetic_energy": "Sn 84%"}, {"frequency_cm-1": 104, "symmetry": "B2g", "relative_intensity": null, "raman_active": true, "kinetic_energy": "Sn 78%, O 17%"}, {"frequency_cm-1": 107, "symmetry": "Ag", "relative_intensity": null, "raman_active": true, "kinetic_energy": "O 79%, S 20%", "motion": "shifts SO₄ groups"}, {"frequency_cm-1": 109, "symmetry": "B3g", "relative_intensity": null, "raman_active": true, "kinetic_energy": "O 98%", "motion": "turns SO₄ groups"}, {"frequency_cm-1": 112, "symmetry": "Au", "relative_intensity": null, "raman_active": false, "kinetic_energy": "O 83%", "motion": "turns SO₄ groups"}, {"frequency_cm-1": 113, "symmetry": "B3u (∥ a)", "relative_intensity": 0, "raman_active": false, "kinetic_energy": "O 79%, S 19%", "motion": "shifts SO₄ groups"}, {"frequency_cm-1": 115, "symmetry": "B1g", "relative_intensity": null, "raman_active": true, "kinetic_energy": "O 88%", "motion": "turns SO₄ groups"}, {"frequency_cm-1": 135, "symmetry": "Au", "relative_intensity": null, "raman_active": false, "kinetic_energy": "O 82%"}, {"frequency_cm-1": 141, "symmetry": "B2g", "relative_intensity": null, "raman_active": true, "kinetic_energy": "O 75%, S 24%", "motion": "shifts SO₄ groups"}, {"frequency_cm-1": 155, "symmetry": "B3u (∥ a)", "relative_intensity": 7, "raman_active": false, "kinetic_energy": "Sn 52%, O 34%"}, {"frequency_cm-1": 156, "symmetry": "B3g", "relative_intensity": null, "raman_active": true, "kinetic_energy": "O 77%, S 19%", "motion": "shifts SO₄ groups"}, {"frequency_cm-1": 158, "symmetry": "B2u (∥ b)", "relative_intensity": 7, "raman_active": false, "kinetic_energy": "O 79%, Sn 16%", "motion": "turns SO₄ groups"}, {"frequency_cm-1": 159, "symmetry": "B1u (∥ c)", "relative_intensity": 5, "raman_active": false, "kinetic_energy": "O 62%, S 27%", "motion": "shifts SO₄ groups"}, {"frequency_cm-1": 163, "symmetry": "Ag", "relative_intensity": null, "raman_active": true, "kinetic_energy": "O 59%, S 27%", "motion": "shifts SO₄ groups"}, {"frequency_cm-1": 169, "symmetry": "B1g", "relative_intensity": null, "raman_active": true, "kinetic_energy": "O 74%, S 23%", "motion": "shifts SO₄ groups"}, {"frequency_cm-1": 169, "symmetry": "B2g", "relative_intensity": null, "raman_active": true, "kinetic_energy": "O 47%, Sn 39%"}, {"frequency_cm-1": 213, "symmetry": "B3g", "relative_intensity": null, "raman_active": true, "kinetic_energy": "O 83%", "motion": "turns SO₄ groups"}, {"frequency_cm-1": 218, "symmetry": "B3u (∥ a)", "relative_intensity": 8, "raman_active": false, "kinetic_energy": "O 72%, S 15%", "motion": "stretches Sn–O"}, {"frequency_cm-1": 220, "symmetry": "B1g", "relative_intensity": null, "raman_active": true, "kinetic_energy": "O 91%", "motion": "turns SO₄ groups"}, {"frequency_cm-1": 225, "symmetry": "B2u (∥ b)", "relative_intensity": 8, "raman_active": false, "kinetic_energy": "O 96%", "motion": "turns SO₄ groups"}, {"frequency_cm-1": 230, "symmetry": "Ag", "relative_intensity": null, "raman_active": true, "kinetic_energy": "O 66%, Sn 23%", "motion": "stretches Sn–O"}, {"frequency_cm-1": 235, "symmetry": "Au", "relative_intensity": null, "raman_active": false, "kinetic_energy": "O 90%", "motion": "turns SO₄ groups"}, {"frequency_cm-1": 270, "symmetry": "B2g", "relative_intensity": null, "raman_active": true, "kinetic_energy": "O 64%, Sn 22%"}, {"frequency_cm-1": 271, "symmetry": "B1u (∥ c)", "relative_intensity": 3, "raman_active": false, "kinetic_energy": "O 65%, Sn 19%, S 16%", "motion": "stretches Sn–O"}, {"frequency_cm-1": 421, "symmetry": "B1u (∥ c)", "relative_intensity": 1, "raman_active": false, "kinetic_energy": "O 100%", "motion": "bends SO₄ groups"}, {"frequency_cm-1": 422, "symmetry": "Ag", "relative_intensity": null, "raman_active": true, "kinetic_energy": "O 99%", "motion": "bends SO₄ groups"}, {"frequency_cm-1": 429, "symmetry": "B2g", "relative_intensity": null, "raman_active": true, "kinetic_energy": "O 96%", "motion": "bends SO₄ groups"}, {"frequency_cm-1": 445, "symmetry": "B3g", "relative_intensity": null, "raman_active": true, "kinetic_energy": "O 100%", "motion": "bends SO₄ groups"}, {"frequency_cm-1": 451, "symmetry": "Au", "relative_intensity": null, "raman_active": false, "kinetic_energy": "O 100%", "motion": "bends SO₄ groups"}, {"frequency_cm-1": 453, "symmetry": "B3u (∥ a)", "relative_intensity": 0, "raman_active": false, "kinetic_energy": "O 97%", "motion": "bends SO₄ groups"}, {"frequency_cm-1": 460, "symmetry": "B1g", "relative_intensity": null, "raman_active": true, "kinetic_energy": "O 99%", "motion": "bends SO₄ groups"}, {"frequency_cm-1": 466, "symmetry": "B2u (∥ b)", "relative_intensity": 5, "raman_active": false, "kinetic_energy": "O 100%", "motion": "bends SO₄ groups"}, {"frequency_cm-1": 574, "symmetry": "Au", "relative_intensity": null, "raman_active": false, "kinetic_energy": "O 72%, S 28%", "motion": "bends SO₄ groups"}, {"frequency_cm-1": 574, "symmetry": "B2u (∥ b)", "relative_intensity": 8, "raman_active": false, "kinetic_energy": "O 71%, S 28%", "motion": "bends SO₄ groups"}, {"frequency_cm-1": 575, "symmetry": "B3u (∥ a)", "relative_intensity": 1, "raman_active": false, "kinetic_energy": "O 76%, S 24%", "motion": "bends SO₄ groups"}, {"frequency_cm-1": 576, "symmetry": "B1u (∥ c)", "relative_intensity": 5, "raman_active": false, "kinetic_energy": "O 78%, S 22%", "motion": "bends SO₄ groups"}, {"frequency_cm-1": 583, "symmetry": "Ag", "relative_intensity": null, "raman_active": true, "kinetic_energy": "O 78%, S 21%", "motion": "bends SO₄ groups"}, {"frequency_cm-1": 587, "symmetry": "B2g", "relative_intensity": null, "raman_active": true, "kinetic_energy": "O 79%, S 21%", "motion": "bends SO₄ groups"}, {"frequency_cm-1": 587, "symmetry": "B1g", "relative_intensity": null, "raman_active": true, "kinetic_energy": "O 74%, S 25%", "motion": "bends SO₄ groups"}, {"frequency_cm-1": 588, "symmetry": "B3g", "relative_intensity": null, "raman_active": true, "kinetic_energy": "O 76%, S 24%", "motion": "bends SO₄ groups"}, {"frequency_cm-1": 632, "symmetry": "Ag", "relative_intensity": null, "raman_active": true, "kinetic_energy": "O 77%, S 23%", "motion": "bends SO₄ groups"}, {"frequency_cm-1": 643, "symmetry": "B3u (∥ a)", "relative_intensity": 9, "raman_active": false, "kinetic_energy": "O 77%, S 22%", "motion": "bends SO₄ groups"}, {"frequency_cm-1": 655, "symmetry": "B1u (∥ c)", "relative_intensity": 0, "raman_active": false, "kinetic_energy": "O 82%, S 17%", "motion": "bends SO₄ groups"}, {"frequency_cm-1": 661, "symmetry": "B2g", "relative_intensity": null, "raman_active": true, "kinetic_energy": "O 80%, S 18%", "motion": "bends SO₄ groups"}, {"frequency_cm-1": 973, "symmetry": "B3u (∥ a)", "relative_intensity": 7, "raman_active": false, "kinetic_energy": "O 98%", "motion": "stretches S–O symmetrically"}, {"frequency_cm-1": 979, "symmetry": "B2g", "relative_intensity": null, "raman_active": true, "kinetic_energy": "O 99%", "motion": "stretches S–O symmetrically"}, {"frequency_cm-1": 980, "symmetry": "B1u (∥ c)", "relative_intensity": 2, "raman_active": false, "kinetic_energy": "O 96%", "motion": "stretches S–O"}, {"frequency_cm-1": 984, "symmetry": "Ag", "relative_intensity": null, "raman_active": true, "kinetic_energy": "O 99%", "motion": "stretches S–O symmetrically"}, {"frequency_cm-1": 1015, "symmetry": "B1u (∥ c)", "relative_intensity": 73, "raman_active": false, "kinetic_energy": "O 59%, S 41%", "motion": "stretches S–O antisymmetrically"}, {"frequency_cm-1": 1019, "symmetry": "Ag", "relative_intensity": null, "raman_active": true, "kinetic_energy": "O 57%, S 43%", "motion": "stretches S–O antisymmetrically"}, {"frequency_cm-1": 1025, "symmetry": "B2u (∥ b)", "relative_intensity": 100, "raman_active": false, "kinetic_energy": "O 55%, S 45%", "motion": "stretches S–O antisymmetrically"}, {"frequency_cm-1": 1026, "symmetry": "B1g", "relative_intensity": null, "raman_active": true, "kinetic_energy": "O 55%, S 45%", "motion": "stretches S–O antisymmetrically"}, {"frequency_cm-1": 1030, "symmetry": "Au", "relative_intensity": null, "raman_active": false, "kinetic_energy": "O 55%, S 45%", "motion": "stretches S–O antisymmetrically"}, {"frequency_cm-1": 1044, "symmetry": "B3g", "relative_intensity": null, "raman_active": true, "kinetic_energy": "O 54%, S 46%", "motion": "stretches S–O antisymmetrically"}, {"frequency_cm-1": 1048, "symmetry": "B2g", "relative_intensity": null, "raman_active": true, "kinetic_energy": "O 57%, S 43%", "motion": "stretches S–O antisymmetrically"}, {"frequency_cm-1": 1059, "symmetry": "B3u (∥ a)", "relative_intensity": 5, "raman_active": false, "kinetic_energy": "O 59%, S 41%", "motion": "stretches S–O antisymmetrically"}, {"frequency_cm-1": 1172, "symmetry": "B3u (∥ a)", "relative_intensity": 59, "raman_active": false, "kinetic_energy": "O 58%, S 42%", "motion": "stretches S–O antisymmetrically"}, {"frequency_cm-1": 1172, "symmetry": "Ag", "relative_intensity": null, "raman_active": true, "kinetic_energy": "O 57%, S 43%", "motion": "stretches S–O antisymmetrically"}, {"frequency_cm-1": 1189, "symmetry": "B2g", "relative_intensity": null, "raman_active": true, "kinetic_energy": "O 55%, S 45%", "motion": "stretches S–O antisymmetrically"}, {"frequency_cm-1": 1241, "symmetry": "B1u (∥ c)", "relative_intensity": 1, "raman_active": false, "kinetic_energy": "O 55%, S 45%", "motion": "stretches S–O antisymmetrically"}]}, "structure": {"cell": {"a": 8.75, "b": 5.339, "c": 7.093}, "sites": [["Sn", "4c", 0.2153, 0.25, 0.2167], ["S", "4c", 0.0775, 0.25, 0.6767], ["O", "4c", 0.2014, 0.25, 0.5317], ["O", "4c", 0.4244, 0.25, 0.9037], ["O", "8d", 0.1002, 0.0229, 0.7964]], "relaxed_in": "r²SCAN+rVV10", "starting_structure": "a measured one from the Crystallography Open Database"}, "ground_state": {"method": "r²SCAN+rVV10", "program": "dft", "energy_above_hull_meV_per_atom": 54, "magnetic_order": "none"}, "notes_on_the_results": {"notes": ["The Born charges, as means over directions and each element's atoms, are 3.25 for Sn, 4.05 for S and −1.83 for O. A line's dipole needn't follow from the mean Born charges, since their principal values run from −3.28 to −0.99 for O."]}, "run_times": {"this_property": ["r²SCAN+rVV10 finite-difference Γ-point phonons with their ground state (24 atoms, 36 k-points): 64 s on 16 vCPUs (AMD EPYC).", "r²SCAN DFPT permittivity and Born charges with their ground state (24 atoms, 36 k-points, further k-points of its own for the field's response): 17 s on 16 vCPUs (AMD EPYC).", "Together these used 22 vCPU-minutes."]}}